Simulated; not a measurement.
{"formula": "Ba3YMo2O9", "space_group": "C2/m", "property": "altermagnetism and spin splitting", "method": {"name": "r²SCAN+U (U = 2.7 eV on Mo)", "program": "dft", "known_error": "Its classing of a given order agreed with a second analysis for all 137 antiferromagnets in our tests, so it is as sure as the calculated order and structure."}, "notes": ["The remaining notes are on the crystal's structure and ground state.", "A U works against bonds between atoms of Mo or W, and favours moments in their place. There are such bonds in this crystal, whose energy above the hull may therefore be much too high, unless the competing phases have them too.", "The gap in r²SCAN+U may be too narrow, but a U on Mo or W can also open a gap in a crystal that is really a metal.", "r²SCAN+U can choose the wrong magnetic order, or give one to a crystal that really has none.", "With a U, an order of the d orbitals can distort a crystal far more than it really does."], "structure": {"cell": {"a": 10.409, "b": 5.952, "c": 14.449, "beta": 90.11}, "sites": [["Ba", "4i", 0.0025, 0, 0.2527], ["Ba", "4i", 0.3323, 0, 0.5976], ["Ba", "4i", 0.3324, 0, 0.8993], ["Y", "2a", 0, 0, 0], ["Y", "2c", 0, 0, 0.5], ["Mo", "4i", 0.3335, 0, 0.3366], ["Mo", "4i", 0.3342, 0, 0.1614], ["O", "4i", 0.1711, 0, 0.4095], ["O", "4i", 0.175, 0, 0.0901], ["O", "4i", 0.4923, 0, 0.2425], ["O", "8j", 0.0861, 0.2633, 0.5904], ["O", "8j", 0.0901, 0.262, 0.9114], ["O", "8j", 0.2472, 0.2646, 0.7542]], "relaxed_in": "r²SCAN+U (U = 2.7 eV on Mo)", "starting_structure": "a guess, made by putting other elements into another crystal's structure, and relaxing or resizing it with learned potentials"}, "values": {"is_altermagnet": false, "largest_spin_moment_within_a_sphere_μB": 0.79}, "ground_state": {"method": "r²SCAN+U", "program": "dft", "energy_above_hull_meV_per_atom": 40, "magnetic_order": "antiferromagnetic"}, "notes_on_the_results": {"notes": ["In the calculated order, spins are opposed in 2/3 of the Mo1–Mo1 pairs at 5.85 Å and in none at 5.95 Å. An element's sites are numbered as they come in the structure. The real crystal's pattern can be another.", "It isn't an altermagnet, since a translation takes one spin's atoms to the other's, which makes the two spins' bands the same at every k-point. None of the orders that were searched is one.", "The remaining notes are on the crystal's structure and ground state.", "The crystal's structure is within 0.1 Å of space group P-3m1.", "The crystal's relaxation began in space group P6_3/mmc with 30 atoms in the primitive cell, and didn't keep that symmetry."]}}